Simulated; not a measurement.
{"material": "amorphous Si₀.₈Ti₀.₂O₁.₇₁N₀.₁₉ on GaSb", "family": "amorphous insulators on silicon, germanium and other cubic channels", "design": {"channel": "GaSb", "host": "Si", "guest": "Ti", "share": 0.2, "nitrogen": 0.1}, "what": "band alignment of amorphous Si₀.₈Ti₀.₂O₁.₇₁N₀.₁₉ and GaSb(001), as the mean of 10 stacks", "method": "A stack is periodic, with two abrupt interfaces on GaSb(001), and has no native oxide, interlayer, hydrogen or fixed charge. Both of the channel's faces end in Ga. The insulator has just enough extra anions to take the electrons of the faces' cut bonds. The insulator was melted and quenched between the faces by the learned potential PET-MAD, with every mass set to 25 u, under restraints that keep the channel whole, its back bonds free of anions, the anions apart and the film unpolarised. Then r²SCAN relaxed it for up to about eight steps at one k-point, with the channel's inner planes held, and lined up the two sides by the potentials at their atoms. The insulator's edges are medians over 6 cells of the glass alone, which PET-MAD quenched and r²SCAN relaxed. They are from PBE0 with 1/ε∞ of exact exchange, in one snapshot of PET-MAD's zero-point and 300 K vibrations. The channel's edges are HSE06's at r²SCAN's lattice, with the valence edge raised as spin–orbit coupling raises r²SCAN's. The code is our DFT code, but for the channel's lattice and spin–orbit shift and the glass's ε∞, which are VASP's. The optical permittivity is from r²SCAN in VASP.", "check_against_measurements": {"summary": "This method failed its check, against internal photoemission from one group on 12 channels and photoemission from seven groups on silicon. Between channels, a change in the insulator's conduction edge over the channel's valence edge was 0.68 eV off (root mean square), where 0.5 was allowed and predicting no change gives 0.70. A change of insulator was 0.69 eV off for electrons, against 0.64, and 0.87 for holes, against 0.92. Without silica, both were about twice as far off as predicting no change. Against internal photoemission, the conduction edges of insulators other than silica lay 0.5 eV too low on silicon, on average, and 0.5 eV too high on germanium. Barriers for holes were 0.7 eV too high on average, and Al₂O₃'s and HfO₂'s on silicon 0.9 to 2.3 eV too high. Nine of the alloy channels weren't compared, SiGe among them. The channel's gap, which the barrier for electrons subtracts, is unchecked, as are the density, the permittivity and the bonds.", "properties": {}}, "caveats": ["The potential feels no long-range field, and it sets where the ions near the interface end up, and so the interface's dipole. Melting eight pairs again in r²SCAN moved their mean barriers by up to 0.7 eV, and the standard errors leave that out.", "A stack has a gap if r²SCAN gives it over 0.3 eV at its one k-point. The others are averaged in, and the mean is unsound if they are the majority.", "By our own rule, a cell is partly crystallised if its cations' strongest Bragg peak is over half a perfect crystal's. Glassy ones have 0.15 to 0.4 of it, and some lie between.", "The hybrid's gaps of these glasses can miss those of real films by about 2 eV either way. Silica's is 9.9 eV against a measured 8.9 (Afanas'ev and Stesmans, 2000)."], "percent_of_stacks_with_a_gap": 70.0, "channel_gap_ev": 0.516, "values": {"electron_barrier_ev": 2.728, "hole_barrier_ev": 3.629, "insulator_gap_ev": 6.873, "density_g_cm3": 2.42, "optical_permittivity": 2.64}, "standard_errors_of_sampling": {"electron_barrier_ev": 0.096, "hole_barrier_ev": 0.169, "insulator_gap_ev": 0.16, "density_g_cm3": 0.058, "optical_permittivity": 0.041}, "standard_deviation_between_stacks_ev": 0.283, "with_the_glass_edges_from": {"r2scan": {"electron_barrier_ev": 1.439, "hole_barrier_ev": 1.955}, "hse06": {"electron_barrier_ev": 1.962, "hole_barrier_ev": 2.684}, "dielectric_dependent_pbe0_at_rest": {"electron_barrier_ev": 2.834, "hole_barrier_ev": 3.83}}, "partly_crystallised_but_counted_with_the_rest": {"stacks": "0 of 10", "cells_of_the_glass": "0 of 6"}, "definitions": "The barrier for holes is the channel's valence edge less the insulator's, and that for electrons is the insulator's conduction edge less the channel's. By our own rule, the glass's valence edge passes over one filled level for every 20 anions, which in oxides usually puts it 0.2 to 0.7 eV under the highest, and with nitrogen can put it further. Its conduction edge passes over up to as many empty levels that are spread over fewer than ten atoms.", "run_times": ["r²SCAN and HSE06 on the channel's crystal in our DFT code (8 atoms): 64 s on 16 vCPUs (AMD EPYC).", "melt, quench and vibrations of the glass with PET-MAD, 6 runs (116 atoms): 2,561 to 2,648 s each on 4 vCPUs (AMD EPYC).", "r²SCAN relaxation of the glass in our DFT code, 6 runs (116 atoms): 139 to 370 s each on 16 vCPUs (Intel Xeon).", "levels of the glass in our DFT code, once with HSE06 and twice with dielectric-dependent PBE0, 6 runs (116 atoms): 276 to 743 s each on 16 vCPUs (Intel Xeon).", "melt and quench of the insulator on the channel with PET-MAD, 10 runs (274 atoms): 931 to 1,778 s each on 16 vCPUs (AMD EPYC, Intel Xeon).", "r²SCAN relaxation of the stack in our DFT code, 10 runs (274 atoms): 431 to 976 s each on 16 vCPUs (AMD EPYC, Intel Xeon)."]}